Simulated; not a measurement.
{"property": "binding energies and charge levels of a defect pair", "host": "bulk 2H-MoS₂", "formula": "MoS2", "space_group": "P6_3/mmc", "defect": "O on a site of S next to Re on a site of Mo", "symbol": "O_S–Re_Mo", "method": "The defects' values and the gaps are calculated by DFT, and not measured. The main ones are the hybrid HSE06's, with r²SCAN's beside them where those were obtained. The program is the DFT code (and for some runs version 0.2.0), a plane-wave PAW code, at 420 eV, with one mean-value k-point in each supercell. In every functional the cell is held at the measured lattice, and the host's sites and the distances between them are r²SCAN's. At each charge r²SCAN relaxed many starts in the small cell (sites, bonds made or broken, spins and random moves), and the best of those in the main cell. HSE06 then relaxed the best few at the charges that might be stable, with further starts where a carrier might settle on one atom. Charged cells have Kumagai and Oba's correction (Phys. Rev. B 89, 195205), by our own code, with the static permittivity. Band edges are the perfect crystal's in the same functional, a hybrid's from a coarse mesh plus r²SCAN's change to a fine one, and they aren't shifted to the measured gap. As a check of the size, r²SCAN's lowest structures were relaxed again in the large cell. There is no spin–orbit coupling, dispersion term or vibrational energy. Each run's spin is collinear and fixed. Open shells with no net spin were tried only on dangling bonds in a covalent crystal, or where some moments had turned over by themselves. Holes on separate anions were mostly tried only with parallel spins, so their net spin is undecided.", "known_error": "Against 60 measured levels of pairs, most of them in Si and none a deep one in an oxide, this method's HSE06 missed by 0.09 eV on average and by at most 0.42, so close levels or spins may be in the wrong order, and 14 of the 60 came out metastable or at or beyond a band's edge. Against 18 measured binding energies HSE06 missed by 0.21 eV on average and by at most 0.74, nearly always binding too strongly. Other functionals' values weren't checked against measurements. Levels in wide-gap oxides and nitrides are probably less sure, since they move with the share of exact exchange. The large cell moved about 95% of r²SCAN's levels and bindings by 0.09 eV or less, though it tends to move a layered host's further. Searching 61 defects again, with three times the random moves, found a lower state in HSE06 for 5 of them, by 0.2 to 0.5 eV, and at 7 of 183 stable charges.", "definitions": "The two parts are nearest neighbours of their kinds of site, and an interstitial lies beside its partner or on an atom beside it. A binding energy is the separate parts' energy less the pair's, so it's positive where they attract. At a fixed charge the parts share it in the cheapest way that their counted states allow, which may leave a hole (h⁺) or an electron (e⁻) to the crystal. At a given Fermi level each has its own stable charge, and electrons come and go at that level. A neutral defect is the lowest of its neutral state and its charged ones with their carriers given to the crystal, at the band's edge or self-trapped. Each charge has the lowest sites, shape and spin that were found for it, so a level may join states on unlike sites. Levels are thermodynamic. Stable charges, structures and unlabelled values are HSE06's. A level at or just beyond an edge is of a localised state, and may lie inside the real gap, above all where HSE06's is too narrow. Another functional's values are for the same charges, from its own valence band, and may lie outside its own gap. They're left out where no such state was obtained in it, or its lowest isn't counted. A state isn't counted if a carrier has over 30% of its weight spread on the far half of the atoms, so shallow, hydrogen-like levels are missing, and such a donor or acceptor shows as charged across the gap. Nor is one in which the host breaks down at an extreme charge, by joining its anions with more holes than the parts bring or by further atoms leaving their sites, though most that have a milder charge's shape do count, as do most pairs with v_O at +2. Such states weren't searched in full. A state's energy is its cell's less the perfect cell's, with its electrons exchanged at the valence band's top and no reservoir for its atoms. Its nearest atoms are in Å from its middle. An atom's moment is the spin in its share of the cell, which can be a neighbour's dangling bond's. A small v is a vacancy.", "notes_with_values_in_HSE06_unless_they_name_another_method": ["Some of these results are doubtful; see the notes after them."], "band_gap_eV": {"HSE06": 1.44, "r2SCAN": 1.0}, "binding_energies": {"at_fixed_charge": [{"reaction": "O_S(0) + Re_Mo(+1) → O_S–Re_Mo(+1)", "binding_eV": {"HSE06": -0.19, "r2SCAN": -0.18, "r2SCAN_in_the_large_cell": -0.16}}, {"reaction": "O_S(0) + Re_Mo(0) → O_S–Re_Mo(0)", "binding_eV": {"HSE06": -0.09, "r2SCAN": -0.12, "r2SCAN_in_the_large_cell": -0.11}}], "by_fermi_level_in_HSE06": [{"fermi_level": "the valence band's top", "reaction": "O_S(0) + Re_Mo(+1) → O_S–Re_Mo(+1)", "binding_eV": {"HSE06": -0.19}}, {"fermi_level": "mid-gap", "reaction": "O_S(0) + Re_Mo(+1) → O_S–Re_Mo(+1)", "binding_eV": {"HSE06": -0.19}}, {"fermi_level": "the conduction band's bottom", "reaction": "O_S(0) + Re_Mo(0) → O_S–Re_Mo(0)", "binding_eV": {"HSE06": -0.09}}], "between_neutral_defects_in_HSE06": {"binding_eV": {"HSE06": -0.09}, "with_their_carriers_in_the_crystal": []}, "further_apart_in_r2SCAN": {"charge": 1, "about": "Some pairings beyond nearest neighbours, on the nearest pair's kinds of site, each relaxed once at its spin, with no search. A negative energy means that it's bound more strongly.", "pairings": [{"sites_apart_Å": 3.98, "energy_above_the_nearest_pair_eV": {"r2SCAN": -0.18}}, {"sites_apart_Å": 4.61, "energy_above_the_nearest_pair_eV": {"r2SCAN": -0.2}}, {"sites_apart_Å": 5.08, "energy_above_the_nearest_pair_eV": {"r2SCAN": -0.17}}, {"sites_apart_Å": 5.08, "energy_above_the_nearest_pair_eV": {"r2SCAN": -0.16}}]}}, "stable_charges_in_HSE06": [1, 0], "charge_transition_levels": [{"transition": "(+1/0)", "above_valence_band_eV": {"HSE06": 0.91, "r2SCAN": 0.74, "r2SCAN_in_the_large_cell": 0.77}, "below_conduction_band_in_HSE06_eV": 0.53}], "levels_at_or_just_beyond_an_edge_in_HSE06": [{"transition": "(0/-1)", "above_valence_band_eV": {"HSE06": 1.47, "r2SCAN": 1.17, "r2SCAN_in_the_large_cell": 1.16}, "below_conduction_band_in_HSE06_eV": -0.04}], "parts_alone": {"O_S": {"stable_charges_in_HSE06": [0], "charge_transition_levels": []}, "Re_Mo": {"stable_charges_in_HSE06": [1, 0], "charge_transition_levels": [{"transition": "(+1/0)", "above_valence_band_eV": {"HSE06": 1.01, "r2SCAN": 0.81, "r2SCAN_in_the_large_cell": 0.82}, "below_conduction_band_in_HSE06_eV": 0.43}], "levels_at_or_just_beyond_an_edge_in_HSE06": [{"transition": "(0/-1)", "above_valence_band_eV": {"HSE06": 1.45, "r2SCAN": 1.12, "r2SCAN_in_the_large_cell": 1.13}, "below_conduction_band_in_HSE06_eV": -0.01}]}}, "states": [{"method": "HSE06", "charge": 1, "stable_for_fermi_levels_eV": [0.0, 0.91], "net_spin_μB": 0, "structure": "One O lies 0.52 Å from a 3-fold site of S, with 1 Re at 2.04 Å and 2 Mo at 2.06 Å. One Re lies on a 6-fold site of Mo, with 1 O at 2.04 Å, 5 S at 2.36 to 2.38 Å and 2 Mo at 3.03 Å. Those two atoms are 2.04 Å apart.", "energy_eV": {"HSE06": -5573.215}, "of_which_Kumagai_Oba_correction_eV": 0.101, "nearest_atoms": ["O -0.75 -0.43 -0.54", "Re 0.75 0.43 0.54", "Mo -2.29 0.44 0.53", "Mo -0.76 -2.20 0.53", "S 0.82 2.27 2.03", "S 2.37 -0.42 2.03", "S -0.76 -0.44 2.15", "S 0.78 2.22 -1.03", "S 2.32 -0.44 -1.02", "Mo 2.38 -2.26 0.50", "Mo -0.77 3.19 0.50", "S -2.33 2.25 -1.04", "S 0.78 -3.15 -1.04", "S -2.32 -3.14 -1.03", "S -3.88 -0.44 -1.04", "Mo 2.39 3.19 0.48", "Mo 3.96 0.47 0.48"]}, {"method": "HSE06", "charge": 0, "stable_for_fermi_levels_eV": [0.91, 1.44], "net_spin_μB": 1, "structure": "One O lies 0.50 Å from a 3-fold site of S, with 1 Re at 2.04 Å and 2 Mo at 2.05 Å. One Re lies on a 6-fold site of Mo, with 1 O at 2.04 Å, 5 S at 2.34 to 2.39 Å and 2 Mo at 2.96 Å. Those two atoms are 2.04 Å apart. Its largest moments, in μB, are 0.54 on Re.", "energy_eV": {"HSE06": -5572.308}, "of_which_Kumagai_Oba_correction_eV": 0, "nearest_atoms": ["O 0.73 -0.43 -0.56", "Re -0.73 0.43 0.56", "Mo 2.22 0.47 0.54", "Mo 0.71 -2.16 0.54", "S 0.73 -0.42 2.18", "S -2.46 -0.32 2.01", "S -0.95 2.30 2.01", "S -2.40 -0.34 -0.98", "S -0.91 2.25 -0.98", "S 3.80 -0.40 -1.03", "S 2.25 -3.10 -1.03", "S 2.23 2.29 -1.03", "S -0.87 -3.08 -1.02", "Mo -2.46 -2.19 0.51", "Mo 0.67 3.23 0.51"], "next_state_found": {"method": "HSE06", "higher_by_eV": {"HSE06": 0.07}, "net_spin_μB": 1, "structure": "One O lies 0.54 Å from a 3-fold site of S, with 1 Re at 2.06 Å, 2 Mo at 2.06 to 2.09 Å and 1 S at 2.66 Å. One Re lies on a 6-fold site of Mo, with 1 O at 2.06 Å, 5 S at 2.34 to 2.39 Å and 1 Mo at 3.01 Å. Those two atoms are 2.06 Å apart. Its largest moments, in μB, are 0.48 on Re, 0.20 on Mo and 0.15 on Mo."}}, {"method": "HSE06", "charge": -1, "stable_for_fermi_levels_eV": null, "net_spin_μB": 0, "structure": "One O lies 0.47 Å from a 3-fold site of S, with 1 Re at 2.05 Å and 2 Mo at 2.05 Å. One Re lies 0.32 Å from a 6-fold site of Mo, with 1 O at 2.05 Å, 5 S at 2.31 to 2.41 Å and 2 Mo at 2.88 to 2.89 Å. Those two atoms are 2.05 Å apart.", "energy_eV": {"HSE06": -5570.835}, "of_which_Kumagai_Oba_correction_eV": 0.188}], "search": {"charges_tried": [-3, -2, -1, 0, 1, 2, 3], "r2SCAN_relaxations_in_the_small_cell": 240, "r2SCAN_relaxations_in_the_main_cell": 12, "HSE06_relaxations": 5}, "host_crystal": {"lattice": "measured (Physical Review B 65, 0921051, 2002), with the atoms relaxed in r²SCAN", "primitive_cell_Å": ["3.1690 0.0000 0.0000", "-1.5845 2.7444 0.0000", "0.0000 0.0000 12.3240"], "atoms_Å": ["Mo 0.0000 1.8296 3.0810", "Mo 1.5845 0.9148 9.2430", "S 0.0000 1.8296 7.6898", "S 1.5845 0.9148 4.6342", "S 1.5845 0.9148 1.5278", "S 0.0000 1.8296 10.7962"], "static_permittivity_in_r2SCAN_xx_yy_zz": [14.9, 14.9, 6.0], "supercells": {"small": {"atoms": 72, "nearest_image_Å": 11}, "main": {"atoms": 120, "nearest_image_Å": 12.7, "matrix": [[4, 0, 0], [0, -1, -1], [3, 5, 0]], "k_point": [0.23, 0.27, 0.25]}, "large": {"atoms": 240, "nearest_image_Å": 17.6}}}, "notes_on_the_results": {"notes_with_values_in_HSE06_unless_they_name_another_method": ["HSE06's donor level of Re_Mo is probably too deep, since a review's effective-mass estimate (Krasheninnikov and others, Beilstein J. Nanotechnol. 17, 454) is 0.1 to 0.2 eV for the ionisation of such dopants in bulk crystals like MoS₂."]}, "run_times": ["search of many r²SCAN relaxations, four at a time, in the small cell, 10 runs (72 atoms): 659 to 2,638 s each on 16 vCPUs (AMD EPYC).", "r²SCAN relaxation, in the main cell, 19 runs: 60 to 380 s each on 8 vCPUs (AMD EPYC, Intel Xeon).", "HSE06 band edges, in the primitive cell (6 atoms): 14 s on 32 vCPUs (AMD EPYC).", "r²SCAN band edges, in the primitive cell, 2 runs (6 atoms): 10 s each on 32 vCPUs (AMD EPYC).", "HSE06 relaxation, in the main cell, 6 runs: 6 to 15 s each on one H100.", "r²SCAN relaxation, in the large cell: 50 s on 32 vCPUs (AMD EPYC).", "r²SCAN relaxation, in the large cell, 3 runs: 5 to 10 s each on one H100."]}